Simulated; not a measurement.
{"formula": "Co2(SeO3)F2", "space_group": "Pnma", "property": "lattice thermal conductivity", "of": {"temperature_K": 300}, "method": {"name": "the phonons' Boltzmann equation with three-phonon, four-phonon and isotope scattering but none by spins, and wave-like tunnelling between branches, on forces from r²SCAN+U", "program": "The DFT code, phono3py 4.13 and FourPhonon 1.3, with our own scripts for the force constants", "known_error": "In our test of r²SCAN near 300 K on 44 crystals that are bonded in three dimensions, it lay typically 13% above single crystals' measured values and 50% above polycrystals', and one in ten was off by a factor of 2. None of those was a metal or a magnet, or held hydrogen."}, "notes": ["Those differ slightly, which adds to the error of any difference between the runs, and can by itself fail a check.", "The conductivity is a mean over directions, for the perfect lattice as it is at 0 K, whether or not that survives to this temperature.", "The force constants were fitted to the forces in 46 randomly displaced supercells, with Born charges found by perturbation theory with PBEsol+U, on the crystal as relaxed in that, with a U of 3.32 eV on Co.", "The forces are those of the antiferromagnetic state that was calculated, at 0 K. Heat that the spins carry is left out, and so is their scattering of phonons. That scattering would lower the lattice's part, above all where the spins are disordered. In our test at 300 K, MnF₂, MnO and MnTe, and NiO and Fe₂O₃ with a U, came out at 0.7 to 1.4 times their measured conductivities, but Cr₂O₃ at 3.4 times.", "The strongest bonds set the cubic forces' share, which says little of a loosely held atom.", "The carriers' medians are weighted by the heat that each mode carries, and that of the free path needn't be the product of the other two. These medians follow whichever modes still carry the heat, so more scattering can raise them.", "Branches are counted from the lowest at each wavevector.", "The phonons' mesh has 175 wavevectors, and a listed mode's share of the heat is that of all its equivalent wavevectors together. The modes nearest Γ also stand for the longer waves that the mesh misses, so their shares, and those of the lowest frequencies, depend on the mesh.", "Tunnelling between branches is in the conductivity, and is left out of the shares of the heat and of the medians.", "An element's sites are numbered in the order in which the structure lists them.", "The heat capacity and the diffusivity too are the vibrations' alone.", "Wavevectors q are in the reciprocal axes of the conventional cell.", "The remaining notes are on the crystal's structure and ground state.", "In our tests on oxides, the gap in r²SCAN with a U missed measured ones by 0.5 eV on average, and was about as often too wide as too narrow.", "r²SCAN+U can choose the wrong magnetic order, or give one to a crystal that really has none."], "structure": {"cell": {"a": 7.299, "b": 10, "c": 5.337}, "sites": [["Co", "8d", 0.0927, 0.0651, 0.2469], ["Se", "4c", 0.3162, 0.25, 0.6476], ["O", "4c", 0.164, 0.25, 0.3964], ["O", "8d", 0.0423, 0.6204, 0.0742], ["F", "8d", 0.1584, 0.5456, 0.5739]], "relaxed_in": "r²SCAN+U (U = 2.3 eV on Co)", "starting_structure": "a measured one from the Crystallography Open Database"}, "values": {"conductivity_W_per_m_K": 5.1, "conductivity_by_axis_W_per_m_K": {"a": 4.7, "b": 6.6, "c": 4.0}, "isotopically_pure_conductivity_W_per_m_K": 5.1, "conductivity_in_100_nm_grains_W_per_m_K": 3.6, "conductivity_by_axis_within_one_100_nm_grain_W_per_m_K": {"a": 3.3, "b": 4.6, "c": 2.9}, "frequency_below_which_heat_is_carried_in_100_nm_grains_cm-1": {"50%": 71, "90%": 205}, "percent_of_heat_by_the_lowest_three_branches_in_100_nm_grains": 58, "lattice_thermal_diffusivity_mm2_per_s": 1.9, "isochoric_heat_capacity_MJ_per_m3_K": 2.73, "heat_carriers": {"median_free_path_nm": 33, "median_speed_km_per_s": 2.8, "median_lifetime_ps": 10, "percent_of_heat_capacity_that_carries_half_the_heat": 0.71}, "frequency_below_which_heat_is_carried_cm-1": {"50%": 58, "90%": 169}, "percent_of_heat_by_frequency_cm-1": {"0 to 25": 7, "25 to 50": 34, "50 to 75": 27, "75 to 100": 13, "100 to 125": 3, "125 to 150": 3, "150 to 175": 3, "175 to 200": 2, "200 to 225": 2, "225 to 250": 1, "over 250": 5}, "percent_of_heat_by_branch": {"1": 22, "2": 27, "3": 20, "4": 4, "5": 6, "6": 1, "7 to 96": 19}, "modes_that_carry_the_most_heat": [{"branch": 2, "at": "q = (0, 1/5, 0)", "equivalent_wavevectors": 2, "frequency_cm-1": 20, "speed_km_per_s": 3.1, "lifetime_ps": 150, "percent_of_heat": 5.0}, {"branch": 2, "at": "q = (1/5, 0, 0)", "equivalent_wavevectors": 2, "frequency_cm-1": 28, "speed_km_per_s": 3.0, "lifetime_ps": 71, "percent_of_heat": 3.5}, {"branch": 3, "at": "q = (0, 1/5, 0)", "equivalent_wavevectors": 2, "frequency_cm-1": 41, "speed_km_per_s": 5.9, "lifetime_ps": 27, "percent_of_heat": 3.4}, {"branch": 3, "at": "q = (1/5, 1/5, 0)", "equivalent_wavevectors": 4, "frequency_cm-1": 59, "speed_km_per_s": 4.8, "lifetime_ps": 14, "percent_of_heat": 2.8}, {"branch": 3, "at": "q = (0, 0, 1/7)", "equivalent_wavevectors": 2, "frequency_cm-1": 41, "speed_km_per_s": 4.3, "lifetime_ps": 25, "percent_of_heat": 2.5}, {"branch": 3, "at": "q = (0, 1/5, 1/7)", "equivalent_wavevectors": 4, "frequency_cm-1": 56, "speed_km_per_s": 4.8, "lifetime_ps": 12, "percent_of_heat": 2.4}, {"branch": 1, "at": "q = (1/5, 1/5, 1/7)", "equivalent_wavevectors": 8, "frequency_cm-1": 39, "speed_km_per_s": 2.6, "lifetime_ps": 20, "percent_of_heat": 2.2}, {"branch": 3, "at": "q = (1/5, 0, 0)", "equivalent_wavevectors": 2, "frequency_cm-1": 47, "speed_km_per_s": 4.9, "lifetime_ps": 16, "percent_of_heat": 2.1}], "heat_capacity_weighted_anharmonic_linewidth_percent_of_frequency": 2.1, "cubic_forces_at_classical_thermal_displacements_percent_of_harmonic": 17, "four_phonon_percent_of_heat_carrying_phonons_scattering": 5, "tunnelling_percent_of_conductivity": 10}, "ground_state": {"method": "r²SCAN+U", "program": "dft", "energy_above_hull_meV_per_atom": 0, "magnetic_order": "antiferromagnetic"}, "notes_on_the_results": {"notes": ["The conductivity would be 5% higher without four-phonon scattering, and unchanged in the relaxation-time approximation.", "Our own correction for the longest sound waves, which phono3py's mesh samples poorly, gives 15% of the conductivity.", "The grains' walls are taken to scatter every phonon. The conductivity in grains includes 0.49 W/(m K) of tunnelling, which was calculated again with the walls' scattering added to the modes' widths. The values by axis within one grain include tunnelling.", "Tunnelling isn't calculated again for the mean values without four-phonon scattering and with one isotope of each element, but is held at 0.49 W/(m K).", "By the fitted force constants, the lowest optical mode at Γ is 75 cm⁻¹, with 57% of its kinetic energy on Co, 20% on Se, 12% on F and 11% on O (11% on O2); and the lowest mode of the waves that double the cell, at q = (0, 1/2, 0), is 47 cm⁻¹, moving the atoms mostly along c, with 45% of its kinetic energy on Co, 26% on Se, 16% on O (11% on O2) and 13% on F. A mode can be low because its atoms are heavy, so these shares needn't show which atom is held most loosely.", "A separate calculation of its harmonic spectrum, by frozen waves, found no imaginary mode at its own wavevectors."]}, "run_times": {"this_property": ["Drawing of randomly displaced supercells: 2 s on 4 vCPUs (AMD EPYC).", "r²SCAN+U single point, 47 runs (spin-polarised): from 48 s (96 atoms, 3 k-points) to 11 min (128 atoms, 4 k-points) on 16 vCPUs, summing to 1.9 h.", "r²SCAN+U single point, with its SCF unconverged, 2 runs (160 atoms, spin-polarised): 54 min (4 k-points) and 1.8 h (6 k-points) on 16 vCPUs (AMD EPYC).", "r²SCAN+U single point, 2 runs (160 atoms, spin-polarised): 87 min (6 k-points) and 89 min (4 k-points) on 32 vCPUs (AMD EPYC).", "r²SCAN+U single point (96 atoms, 3 k-points, spin-polarised): 17 min on 16 vCPUs (AMD EPYC).", "PBEsol+U single point, 2 runs (32 atoms, 36 k-points, spin-polarised): 57 to 66 s each on 4 vCPUs (AMD EPYC).", "PBEsol+U single point (32 atoms, 96 k-points, spin-polarised): 41 s on 16 vCPUs (AMD EPYC).", "PBEsol+U search for the lowest filling of the orbitals (32 atoms, 8 k-points, spin-polarised, light settings): 4.6 min on 4 vCPUs (AMD EPYC).", "PBEsol+U relaxation (32 atoms, 36 k-points, spin-polarised, 7 steps): 57 s on 16 vCPUs (AMD EPYC).", "PBEsol+U single point with band energies, 2 runs (32 atoms, 96 k-points, spin-polarised): 43 s (bands at 11 k-points) and 71 s (bands at 55 k-points) on 16 vCPUs (AMD EPYC).", "PBEsol+U DFPT permittivity and Born charges with their ground state (32 atoms, 36 k-points, spin-polarised): 20 min on 16 vCPUs (AMD EPYC).", "phono3py and FourPhonon, phonon Boltzmann transport with three-phonon scattering and randomly sampled four-phonon processes, after a fit of force constants to given forces (32 atoms, 175 three-phonon q-points): 6.5 min on 16 vCPUs (Intel Xeon).", "Together these used 180 vCPU-hours."]}}